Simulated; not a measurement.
{"material": "amorphous SiO₂/largely crystalline HfO₂ with an oxide layer of 50% Ga and 50% In, at 10.9×10¹⁴ cations/cm²", "family": "thinner and thicker dipole layers between amorphous silica and largely crystalline hafnia", "design": {"dopant": "In", "codopant": "Ga", "share": 50, "cations": 12}, "added_cations_1e14_per_cm2": {"Ga": 5.44, "In": 5.44}, "method": "Learned potentials made this structure. NEP89 quenched the two films, and PET-MAD relaxed them, and then, with every mass set to 25 u, melted the middle of the stack at 5000 K, held it at 3200 K for 4.5 ps, cooled it to 1400 K in 9 ps and then to 100 K, and relaxed it. r²SCAN at 500 eV (PAW, Γ point, dipole correction) then relaxed it for up to 12 steps, towards 0.12 eV/Å. Atoms tagged 0 stayed where the potentials put them, and those tagged 2 moved as one body. The undoped stacks' and crystalline oxides' values were calculated beforehand in the DFT code, with the same PAW files. A threshold shift is the vacuum step of a blank, which is the same stack with a layer of HfO₂, less this stack's. The blank's layer has as many cations as this one. What HSE06 adds to the blank is taken from a blank with eight. No cell was tested for whether bonds still join the silica to the hafnia.", "check_against_measurements": "At this dose the method failed its check. With La, Al and Y, mean shifts from the blank were 0.37 V off, where predicting no shift gives 0.29, though the three came out in the measured order. From the stack with no layer, which wasn't the check's zero, they were 0.20 V off. The measured values were interpolated or scaled from other doses, and the other elements and quantities are unchecked at this one. No measured shift was compared for Ga. No measured shift was compared for In.", "limits": "There is no silicon channel, gate metal or fixed charge, and the layer was put at the interface by hand. The potentials have no explicit long-range electrostatics. PET-MAD's energies favour large dipoles more than r²SCAN's do, so it probably exaggerates differences between layers. The slab's free faces can set its gap. The melt's height is fixed by an assumed volume for each oxide, which the added thickness mostly repeats.", "note": "This is one small glass. Its step scatters from glass to glass by 0.6 to 1.2 V, depending on the layer, so only the mean of many is a prediction. A state's shares are as the DFT code divides it among the atoms, and another division would give other shares.", "zero_of_the_shifts": "The blank only adds HfO₂ to HfO₂, which should shift nothing, yet its vacuum step lies 0.41 ± 0.05 V from that of the stack with no layer, for an unknown cause. So the zero of these shifts is unsure by about that much, and those from the blank were mostly more negative than the measured ones. This layer's mean shift is negative from the blank and positive from the stack with no layer, so the calculation doesn't show which way it moves a threshold.", "threshold_shift_of_all_cells_V": {"mean": -0.045, "standard_error": 0.074, "cells": 126, "mean_from_the_stack_with_no_layer": 0.359}, "r2SCAN": {"vacuum_step_hafnia_less_silica_eV": -0.925, "slab_gap_eV": 2.769, "highest_filled_state_shares": {"Si": 0.0, "O": 0.95, "Hf": 0.05, "In": 0.0, "Ga": 0.0}, "lowest_empty_state_shares": {"Si": 0.03, "O": 0.56, "Hf": 0.02, "In": 0.3, "Ga": 0.09}, "threshold_shift_V": -0.919, "largest_force_left_eV_per_angstrom": 0.088, "dopants": {"Ga": {"effective_coordination_number": 4.14, "oxygen_bond_angstrom": 1.877, "share_of_its_oxygens_on_Si": 0.27, "share_of_its_oxygens_on_Hf": 0.5}, "In": {"effective_coordination_number": 4.58, "oxygen_bond_angstrom": 2.12, "share_of_its_oxygens_on_Si": 0.5, "share_of_its_oxygens_on_Hf": 0.3}}, "Si_O_Si_bridges": 41, "oxygens_on_one_Si": 13, "O_O_bonds": 0}, "structure_from_the_learned_potentials": {"cell_angstrom": [10.5, 10.5, 30.0], "elements": "Si O O O O Si O Si O O O O O O O O Si O O O O Si Si O Si Si Si Si O O O O O O O O O Si O O O Si Si O O O Si O Si Si Si Si O O Si O O O O O O O Si Si O O Si Si O Si O O Hf O O O Hf O O Hf O Hf Hf Hf O O O Hf Hf Hf O O O O O O O O O O O Hf O Hf Hf O O O Hf Hf O Hf O Hf O O O O O Hf Hf O O O O O Hf O O O O Hf Hf O Hf O O O O O O O Hf Hf In Ga Ga O O In In O O O O Ga O O O O O O O O Ga O O In O Ga In Ga O In", "tags": "111110011001101000000000011101110111111111001001100110110110101100000001212111111121211212121212122122221121111111212222212221112212211122221222111111111111111111111111111111", "positions_angstrom": [[1.796, 9.219, 11.138], [4.071, 5.673, 10.53], [1.442, 1.723, 14.544], [2.66, 7.915, 10.7], [4.184, 0.174, 10.407], [8.188, 0.898, 6.821], [1.486, 5.811, 5.172], [4.054, 0.213, 12.046], [0.408, 8.642, 11.685], [5.612, 6.841, 7.168], [10.018, 4.666, 8.431], [6.067, 3.974, 11.208], [4.116, 8.51, 19.108], [2.063, 1.444, 7.792], [8.744, 9.381, 10.451], [3.98, 1.221, 5.843], [5.26, 0.381, 6.414], [0.76, 6.857, 7.487], [5.217, 0.581, 8.014], [10.128, 4.132, 5.925], [8.543, 2.496, 7.147], [6.962, 6.324, 7.967], [1.515, 7.2, 6.081], [6.756, 0.891, 6.009], [4.861, 9.972, 9.122], [2.607, 6.301, 10.834], [7.485, 3.604, 11.877], [7.628, 2.266, 14.48], [9.312, 0.175, 5.846], [3.226, 4.522, 14.229], [6.225, 6.546, 11.783], [7.33, 2.92, 17.425], [3.102, 7.544, 6.295], [9.203, 9.96, 13.152], [7.318, 2.359, 12.898], [7.791, 9.38, 17.109], [6.249, 9.365, 9.707], [9.802, 2.025, 10.828], [1.543, 10.279, 9.929], [10.368, 1.682, 9.378], [6.436, 5.591, 9.293], [7.724, 4.221, 16.54], [1.259, 4.335, 5.885], [4.125, 8.691, 8.429], [1.561, 5.688, 9.76], [7.865, 5.227, 7.101], [2.407, 1.551, 6.161], [8.661, 7.49, 12.265], [7.522, 6.47, 12.784], [0.943, 5.465, 8.308], [9.067, 4.085, 7.18], [7.745, 9.172, 9.167], [7.285, 3.76, 15.055], [0.387, 9.993, 7.711], [9.333, 8.91, 11.927], [0.088, 10.338, 15.805], [1.448, 0.438, 5.466], [8.548, 2.99, 10.742], [4.616, 3.386, 16.414], [7.754, 7.709, 8.4], [8.116, 4.935, 12.544], [8.077, 10.421, 8.166], [5.657, 5.482, 10.706], [2.122, 5.612, 13.868], [0.643, 8.482, 5.528], [5.111, 9.277, 6.089], [0.287, 9.986, 6.088], [4.492, 8.036, 6.973], [2.027, 2.975, 5.428], [0.948, 0.635, 8.712], [1.867, 4.512, 7.388], [5.355, 8.49, 16.104], [8.426, 9.679, 23.29], [6.675, 1.124, 15.166], [4.546, 9.672, 24.776], [5.937, 2.659, 20.861], [10.15, 0.679, 20.646], [3.527, 1.02, 19.09], [8.683, 1.1, 19.27], [2.149, 5.979, 19.285], [7.102, 6.809, 14.274], [5.138, 8.059, 20.744], [0.592, 0.918, 24.387], [2.316, 9.645, 19.496], [7.311, 0.93, 23.007], [6.183, 0.945, 18.83], [8.641, 6.16, 21.178], [5.843, 0.925, 24.4], [7.411, 6.034, 19.531], [3.184, 6.163, 23.296], [1.047, 0.725, 19.063], [1.737, 9.665, 24.814], [3.414, 4.181, 19.046], [4.546, 6.167, 24.778], [5.962, 4.492, 19.046], [1.738, 6.163, 24.814], [0.832, 9.57, 21.012], [6.991, 6.179, 24.828], [1.741, 2.664, 24.814], [1.623, 2.528, 17.168], [4.596, 4.423, 22.812], [0.594, 7.916, 24.391], [4.592, 0.92, 22.815], [0.593, 4.416, 24.39], [2.041, 2.526, 19.278], [4.018, 0.825, 15.694], [4.549, 2.675, 24.769], [8.69, 4.318, 19.225], [7.454, 2.66, 19.518], [10.173, 7.868, 20.518], [7.131, 5.652, 17.086], [4.806, 0.949, 20.661], [9.245, 6.791, 18.817], [10.073, 4.308, 20.797], [9.839, 0.93, 22.803], [3.388, 2.681, 21.129], [9.843, 7.924, 22.807], [4.596, 7.915, 22.818], [9.796, 9.679, 24.761], [5.842, 4.425, 24.402], [8.429, 6.179, 23.296], [5.941, 6.144, 20.966], [7.314, 7.927, 23.01], [6.992, 2.676, 24.822], [6.988, 9.677, 24.819], [8.704, 9.566, 21.088], [4.699, 4.408, 20.731], [3.808, 6.344, 17.695], [2.065, 0.915, 22.999], [9.797, 6.174, 24.769], [8.626, 2.764, 21.219], [8.427, 2.68, 23.291], [3.182, 9.666, 23.297], [3.413, 6.108, 20.951], [7.612, 9.795, 19.228], [0.695, 6.059, 20.844], [9.84, 4.427, 22.806], [2.069, 7.914, 23.006], [7.314, 4.432, 23.012], [2.065, 4.415, 23.001], [0.662, 2.53, 20.817], [9.799, 2.675, 24.763], [5.845, 7.923, 24.405], [3.182, 2.667, 23.292], [7.38, 7.554, 16.122], [4.624, 4.717, 17.62], [0.693, 6.758, 15.682], [9.229, 2.052, 14.745], [2.178, 7.055, 14.656], [5.572, 1.656, 16.981], [3.533, 2.557, 14.427], [9.68, 9.283, 18.865], [10.487, 1.595, 12.137], [0.656, 5.095, 14.536], [3.537, 9.73, 21.18], [10.05, 5.367, 18.003], [6.737, 7.902, 19.262], [1.441, 7.84, 19.31], [2.517, 9.303, 17.309], [5.168, 9.735, 12.722], [9.632, 7.631, 16.029], [0.82, 4.329, 19.085], [2.051, 5.84, 12.271], [6.108, 9.843, 20.8], [3.978, 8.142, 17.274], [4.128, 1.67, 12.707], [2.563, 10.042, 12.306], [5.336, 9.966, 14.671], [9.369, 4.394, 16.571], [9.674, 9.257, 16.99], [1.948, 0.574, 16.424], [10.323, 0.692, 13.97], [1.133, 5.998, 17.291], [0.41, 3.286, 15.583]]}, "structure_after_r2SCAN": {"cell_angstrom": [10.5, 10.5, 30.0], "elements": "Si O O O O Si O Si O O O O O O O O Si O O O O Si Si O Si Si Si Si O O O O O O O O O Si O O O Si Si O O O Si O Si Si Si Si O O Si O O O O O O O Si Si O O Si Si O Si O O Hf O O O Hf O O Hf O Hf Hf Hf O O O Hf Hf Hf O O O O O O O O O O O Hf O Hf Hf O O O Hf Hf O Hf O Hf O O O O O Hf Hf O O O O O Hf O O O O Hf Hf O Hf O O O O O O O Hf Hf In Ga Ga O O In In O O O O Ga O O O O O O O O Ga O O In O Ga In Ga O In", "tags": "111110011001101000000000011101110111111111001001100110110110101100000001212111111121211212121212122122221121111111212222212221112212211122221222111111111111111111111111111111", "positions_angstrom": [[1.744, 9.18, 11.122], [4.013, 5.64, 10.424], [1.265, 1.512, 14.395], [2.628, 7.898, 10.659], [4.121, 0.173, 10.355], [8.188, 0.898, 6.821], [1.486, 5.811, 5.172], [4.012, 0.149, 11.987], [0.373, 8.572, 11.678], [5.612, 6.841, 7.168], [10.018, 4.666, 8.431], [5.946, 3.877, 11.092], [3.79, 8.11, 18.864], [2.063, 1.444, 7.792], [8.752, 9.325, 10.406], [3.98, 1.221, 5.843], [5.26, 0.381, 6.414], [0.76, 6.857, 7.487], [5.217, 0.581, 8.014], [10.128, 4.132, 5.925], [8.543, 2.496, 7.147], [6.962, 6.324, 7.967], [1.515, 7.2, 6.081], [6.756, 0.891, 6.009], [4.861, 9.972, 9.122], [2.582, 6.289, 10.815], [7.356, 3.472, 11.756], [7.424, 1.996, 14.271], [9.312, 0.175, 5.846], [3.079, 4.321, 14.177], [6.151, 6.451, 11.699], [7.091, 2.57, 17.205], [3.102, 7.544, 6.295], [9.039, 9.746, 13.107], [7.186, 2.158, 12.68], [7.514, 9.138, 16.907], [6.249, 9.381, 9.713], [9.689, 1.951, 10.74], [1.493, 10.271, 9.942], [10.36, 1.695, 9.32], [6.424, 5.542, 9.25], [7.459, 3.89, 16.334], [1.259, 4.335, 5.885], [4.125, 8.691, 8.429], [1.505, 5.68, 9.776], [7.865, 5.227, 7.101], [2.407, 1.551, 6.161], [8.633, 7.297, 12.086], [7.462, 6.342, 12.666], [0.943, 5.465, 8.308], [9.067, 4.085, 7.18], [7.735, 9.167, 9.151], [6.985, 3.466, 14.852], [0.387, 9.993, 7.711], [9.277, 8.758, 11.861], [-0.146, 10.158, 15.681], [1.448, 0.438, 5.466], [8.452, 2.932, 10.617], [4.38, 3.005, 16.229], [7.754, 7.709, 8.4], [7.986, 4.777, 12.478], [8.077, 10.421, 8.166], [5.586, 5.402, 10.618], [2.033, 5.465, 13.841], [0.643, 8.482, 5.528], [5.111, 9.277, 6.089], [0.287, 9.986, 6.088], [4.492, 8.036, 6.973], [2.027, 2.975, 5.428], [0.948, 0.635, 8.712], [1.867, 4.512, 7.388], [5.101, 8.096, 15.942], [8.081, 9.289, 23.059], [6.5, 0.816, 14.925], [4.2, 9.282, 24.546], [5.602, 2.285, 20.64], [9.846, 0.28, 20.413], [3.217, 0.632, 18.867], [8.365, 0.744, 19.076], [1.83, 5.612, 19.088], [7.025, 6.747, 14.13], [4.808, 7.691, 20.513], [0.246, 0.528, 24.156], [2.005, 9.256, 19.258], [6.966, 0.54, 22.776], [5.882, 0.59, 18.628], [8.308, 5.774, 20.947], [5.498, 0.535, 24.17], [7.087, 5.672, 19.304], [2.838, 5.773, 23.065], [0.741, 0.356, 18.826], [1.391, 9.275, 24.584], [3.112, 3.813, 18.839], [4.2, 5.777, 24.547], [5.663, 4.105, 18.823], [1.393, 5.773, 24.584], [0.532, 9.185, 20.788], [6.646, 5.789, 24.598], [1.396, 2.274, 24.583], [1.411, 2.244, 16.99], [4.25, 4.033, 22.582], [0.249, 7.526, 24.161], [4.247, 0.53, 22.584], [0.248, 4.026, 24.16], [1.734, 2.158, 19.096], [3.826, 0.437, 15.512], [4.204, 2.285, 24.539], [8.394, 3.964, 18.987], [7.138, 2.306, 19.307], [9.851, 7.497, 20.298], [6.856, 5.308, 16.899], [4.483, 0.57, 20.442], [8.919, 6.451, 18.584], [9.748, 3.93, 20.584], [9.493, 0.54, 22.572], [3.05, 2.299, 20.897], [9.498, 7.534, 22.577], [4.251, 7.525, 22.587], [9.451, 9.289, 24.53], [5.497, 4.035, 24.172], [8.084, 5.789, 23.065], [5.609, 5.776, 20.723], [6.969, 7.537, 22.779], [6.646, 2.287, 24.592], [6.643, 9.287, 24.589], [8.384, 9.177, 20.866], [4.388, 4.033, 20.515], [3.495, 5.958, 17.474], [1.72, 0.526, 22.768], [9.452, 5.784, 24.538], [8.273, 2.437, 20.992], [8.082, 2.29, 23.061], [2.836, 9.276, 23.067], [3.081, 5.718, 20.749], [7.293, 9.445, 19.029], [0.365, 5.695, 20.625], [9.495, 4.037, 22.576], [1.724, 7.524, 22.775], [6.968, 4.042, 22.781], [1.72, 4.025, 22.77], [0.321, 2.14, 20.601], [9.454, 2.285, 24.532], [5.499, 7.533, 24.174], [2.836, 2.277, 23.062], [7.166, 7.244, 16.067], [4.305, 4.34, 17.421], [0.479, 6.541, 15.589], [9.023, 1.86, 14.581], [2.078, 6.853, 14.733], [5.384, 1.28, 16.742], [3.364, 2.335, 14.36], [9.376, 8.957, 18.679], [10.286, 1.414, 12.045], [0.514, 4.935, 14.363], [3.22, 9.331, 20.943], [9.736, 5.003, 17.821], [6.428, 7.542, 19.01], [1.107, 7.463, 19.059], [2.2, 8.939, 17.07], [5.125, 9.624, 12.571], [9.425, 7.42, 15.885], [0.516, 3.952, 18.896], [2.085, 5.842, 12.271], [5.786, 9.467, 20.577], [3.639, 7.743, 17.011], [4.087, 1.607, 12.634], [2.529, 9.975, 12.292], [5.192, 9.579, 14.537], [9.095, 4.1, 16.333], [9.418, 9.053, 16.809], [1.764, 0.291, 16.258], [10.134, 0.501, 13.877], [0.831, 5.591, 17.106], [0.247, 3.102, 15.412]]}, "run_times": ["melt and quench of 2 cells with the learned potential PET-MAD, 64 runs (174 atoms): 2,272 to 5,808 s each on 4 vCPUs (AMD EPYC, Intel Xeon).", "r²SCAN relaxation, 127 runs (174 atoms): 98 to 1,355 s each on 16 vCPUs (AMD EPYC, Intel Xeon).", "HSE06 single point, 4 runs (174 atoms): 565 to 763 s each on 16 vCPUs (AMD EPYC)."]}